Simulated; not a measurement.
{"material": "amorphous SiO₂/largely crystalline HfO₂ with an oxide layer of 75% Sn and 25% Tm", "family": "dipole layers between amorphous silica and largely crystalline hafnia", "design": {"dopant": "Sn", "codopant": "Tm", "share": 25}, "added_cations_1e14_per_cm2": {"Sn": 5.44, "Tm": 1.81}, "method": "Learned potentials made this structure. NEP89 quenched the two films, and PET-MAD relaxed them, and then, with every mass set to 25 u, melted the middle of the stack at 5000 K, held it at 3200 K for 4.5 ps, cooled it to 1400 K in 9 ps and then to 100 K, and relaxed it. r²SCAN in our DFT code at 500 eV (PAW, Γ point, dipole correction) then relaxed it for up to 12 steps, towards 0.12 eV/Å. Atoms tagged 0 stayed where the potentials put them, and those tagged 2 moved as one body. The undoped stacks' and crystalline oxides' values were calculated beforehand in our DFT code, with the same PAW files. A threshold shift is the vacuum step of a blank, which is the same stack with a layer of HfO₂, less this stack's. The learned potential is poor for open 4f shells, so it melted Lu in place of Tm, and only the DFT relaxation tells the two apart. There Tm is trivalent, with its 4f electrons held in the core, so their levels are left out of the gap.", "check_against_measurements": "This method missed its check: for six elements, differences between mean shifts were 0.32 V off, where 0.25 was allowed and predicting no change gives 0.44. That supports a large change's direction, and not its size. The other quantities are unchecked. No measured shift was compared for Sn. No measured shift was compared for Tm.", "limits": "There is no silicon channel, gate metal or fixed charge, and the layer was put at the interface by hand. The potentials have no explicit long-range electrostatics. PET-MAD's energies favour large dipoles more than r²SCAN's do, so it probably exaggerates differences between layers. The slab's free faces can set its gap. The melt's height is fixed by an assumed volume for each oxide, which the added thickness mostly repeats.", "note": "This is one small glass. Its step scatters from glass to glass by 0.6 to 1.2 V, depending on the layer, so only the mean of many is a prediction. A state's shares are as our DFT code divides it among the atoms, and another division would give other shares.", "caution": "Some of these results are doubtful; see the notes after them.", "zero_of_the_shifts": "The blank only adds HfO₂ to HfO₂, which should shift nothing, yet its vacuum step lies 0.26 ± 0.05 V from that of the stack with no layer, for an unknown cause. So the zero of these shifts is unsure by about that much, and those from the blank were mostly more negative than the measured ones. This layer's mean shift is negative from the blank and positive from the stack with no layer, so the calculation doesn't show which way it moves a threshold.", "threshold_shift_of_all_cells_V": {"mean": -0.07, "standard_error": 0.075, "cells": 117, "mean_from_the_stack_with_no_layer": 0.19}, "r2SCAN": {"vacuum_step_hafnia_less_silica_eV": -0.735, "slab_gap_eV": 1.539, "highest_filled_state_shares": {"Si": 0.0, "O": 0.95, "Hf": 0.05, "Sn": 0.0, "Tm": 0.0}, "lowest_empty_state_shares": {"Si": 0.03, "O": 0.55, "Hf": 0.02, "Sn": 0.38, "Tm": 0.01}, "threshold_shift_V": -0.792, "largest_force_left_eV_per_angstrom": 0.675, "dopants": {"Sn": {"effective_coordination_number": 5.15, "oxygen_bond_angstrom": 2.064, "share_of_its_oxygens_on_Si": 0.29, "share_of_its_oxygens_on_Hf": 0.75}, "Tm": {"effective_coordination_number": 5.27, "oxygen_bond_angstrom": 2.223, "share_of_its_oxygens_on_Si": 0.5, "share_of_its_oxygens_on_Hf": 0.58}}, "Si_O_Si_bridges": 41, "oxygens_on_one_Si": 14, "O_O_bonds": 0}, "structure_from_the_learned_potentials": {"cell_angstrom": [10.5, 10.5, 29.0], "elements": "Si Si O O Si O Si O Si Si O O O O O O Si O O Si O O Si O O O O O Si O O O O Si O O Si Si O O Si O Si Si O O Si Si O O O O O O Si O O O O O O O Si O O Si O Si Si O O Si O O O Hf Hf O Hf Hf O Hf Hf O O O O O O Hf O O O O O O O O O Hf Hf O O O Hf Hf O O O Hf O O O O Hf O Hf O O Hf Hf O Hf Hf Hf Hf O O O O O Hf O Hf O O O O O Hf O O O Hf O O Sn Tm O O Sn O O O Tm O Sn O O O Sn O Sn O O O Sn", "tags": "10101111000111100010000110110000000110011110001110101001110001100001000111221222111212212211122122212112111212222121112212112121112222112121112211111111111111111111111", "positions_angstrom": [[10.069, 5.068, 10.879], [3.743, 7.962, 6.15], [10.06, 5.452, 15.338], [6.683, 7.696, 8.045], [10.38, 0.323, 16.357], [1.344, 7.96, 9.403], [6.384, 9.544, 11.99], [2.711, 5.628, 9.177], [7.82, 4.75, 7.203], [2.595, 2.684, 7.479], [5.491, 1.182, 6.316], [1.618, 1.339, 13.318], [6.632, 5.372, 13.302], [6.731, 0.448, 12.628], [10.108, 7.815, 13.124], [7.615, 5.301, 8.721], [2.109, 6.927, 8.459], [10.08, 1.79, 8.315], [6.365, 6.209, 10.605], [6.416, 6.373, 8.929], [4.412, 10.348, 8.278], [3.906, 3.559, 7.798], [4.159, 0.345, 6.742], [7.756, 8.638, 12.194], [5.238, 8.68, 12.781], [9.396, 4.462, 7.039], [3.945, 3.076, 12.616], [4.613, 1.468, 10.657], [6.806, 7.455, 6.433], [1.114, 6.364, 7.327], [6.284, 1.548, 8.812], [2.072, 2.208, 8.915], [2.573, 7.153, 5.298], [4.028, 4.717, 8.919], [5.128, 5.672, 8.266], [0.014, 3.813, 9.911], [10.218, 7.846, 9.487], [6.64, 1.864, 7.247], [7.368, 5.939, 6.177], [0.63, 5.306, 12.034], [0.216, 1.247, 12.516], [0.354, 1.974, 16.324], [9.395, 8.88, 12.192], [9.496, 8.738, 6.505], [3.752, 9.564, 5.85], [1.523, 3.654, 6.806], [4.842, 2.946, 11.312], [0.534, 2.329, 9.545], [4.283, 4.072, 10.316], [0.493, 5.216, 5.11], [8.567, 4.886, 11.509], [6.892, 3.44, 6.97], [9.682, 2.315, 13.245], [9.544, 8.254, 8.066], [1.056, 6.641, 5.735], [9.903, 6.322, 9.846], [9.743, 8.865, 10.6], [0.468, 1.478, 10.912], [3.296, 7.754, 7.714], [2.926, 1.389, 6.588], [8.011, 1.134, 6.85], [9.778, 10.415, 12.586], [6.972, 5.048, 11.701], [10.473, 7.84, 5.552], [5.292, 7.533, 5.817], [9.605, 1.288, 6.821], [10.063, 10.273, 6.44], [5.29, 0.482, 9.554], [0.107, 3.94, 6.102], [7.954, 8.522, 5.963], [10.096, 2.412, 5.713], [4.147, 8.468, 14.012], [1.106, 4.127, 18.068], [5.948, 2.554, 16.912], [1.831, 4.139, 22.073], [8.551, 0.638, 23.455], [2.895, 2.649, 14.183], [4.549, 7.643, 21.88], [3.304, 0.64, 23.465], [5.965, 2.389, 22.354], [5.284, 5.982, 20.288], [6.092, 3.74, 15.255], [7.029, 2.329, 18.584], [9.802, 4.142, 21.869], [6.565, 4.29, 18.842], [9.801, 0.641, 21.873], [4.6, 2.393, 23.831], [2.018, 6.24, 15.973], [4.55, 0.644, 21.877], [0.718, 5.89, 22.355], [8.565, 9.402, 19.641], [3.976, 9.87, 14.811], [8.822, 2.345, 19.349], [9.799, 7.641, 21.87], [1.83, 7.642, 22.075], [3.225, 9.347, 19.795], [9.848, 2.392, 23.829], [7.408, 9.391, 23.879], [7.408, 5.886, 23.884], [7.61, 9.348, 17.828], [5.965, 9.39, 22.357], [0.792, 7.607, 18.229], [3.501, 2.405, 19.161], [2.158, 2.39, 23.89], [9.779, 7.687, 19.713], [10.079, 0.591, 19.685], [3.579, 7.682, 17.831], [2.159, 9.39, 23.889], [0.504, 9.352, 20.279], [3.303, 7.64, 23.467], [7.08, 0.64, 22.063], [4.55, 4.147, 21.879], [1.83, 0.64, 22.077], [6.3, 7.736, 18.295], [0.717, 2.39, 22.358], [0.566, 2.452, 20.279], [3.939, 6.101, 16.383], [0.493, 5.862, 20.24], [9.849, 9.386, 23.829], [8.554, 7.636, 23.456], [10.02, 4.166, 19.706], [7.407, 2.387, 23.878], [4.556, 0.484, 19.644], [4.687, 7.791, 19.608], [0.716, 9.389, 22.358], [0.42, 5.883, 17.13], [7.08, 4.14, 22.064], [5.762, 2.321, 20.207], [4.202, 4.436, 15.19], [5.688, 9.375, 20.315], [7.077, 7.638, 22.071], [3.303, 4.14, 23.466], [9.849, 5.887, 23.826], [8.553, 4.137, 23.454], [9.411, 0.07, 15.147], [1.344, 0.651, 18.591], [4.6, 5.891, 23.841], [8.089, 3.079, 15.159], [2.157, 5.89, 23.886], [4.698, 4.148, 19.635], [8.435, 6.112, 19.918], [6.776, 10.257, 16.072], [4.602, 9.392, 23.835], [5.963, 5.888, 22.362], [3.163, 1.95, 16.117], [1.45, 3.929, 14.413], [7.059, 7.031, 14.586], [1.094, 6.454, 13.713], [4.952, 7.401, 15.056], [5.489, 1.924, 14.554], [4.915, 0.645, 16.049], [2.815, 7.691, 13.598], [9.37, 0.175, 17.692], [5.933, 9.748, 10.401], [7.785, 1.022, 14.287], [9.227, 4.821, 17.876], [7.497, 5.986, 18.121], [6.539, 5.552, 16.324], [3.957, 5.002, 18.053], [1.129, 9.779, 16.406], [2.182, 9.203, 18.021], [6.402, 0.433, 18.587], [10.057, 3.444, 14.886], [3.975, 10.481, 17.712], [6.359, 3.524, 11.537], [8.782, 7.571, 17.632], [2.044, 2.35, 17.751]]}, "structure_after_r2SCAN": {"cell_angstrom": [10.5, 10.5, 29.0], "elements": "Si Si O O Si O Si O Si Si O O O O O O Si O O Si O O Si O O O O O Si O O O O Si O O Si Si O O Si O Si Si O O Si Si O O O O O O Si O O O O O O O Si O O Si O Si Si O O Si O O O Hf Hf O Hf Hf O Hf Hf O O O O O O Hf O O O O O O O O O Hf Hf O O O Hf Hf O O O Hf O O O O Hf O Hf O O Hf Hf O Hf Hf Hf Hf O O O O O Hf O Hf O O O O O Hf O O O Hf O O Sn Tm O O Sn O O O Tm O Sn O O O Sn O Sn O O O Sn", "tags": "10101111000111100010000110110000000110011110001110101001110001100001000111221222111212212211122122212112111212222121112212112121112222112121112211111111111111111111111", "positions_angstrom": [[10.063, 5.055, 10.741], [3.743, 7.962, 6.15], [9.975, 5.577, 15.008], [6.683, 7.696, 8.045], [10.34, 0.623, 16.029], [1.281, 7.914, 9.441], [6.211, 9.638, 11.854], [2.719, 5.633, 9.207], [7.82, 4.75, 7.203], [2.595, 2.684, 7.479], [5.491, 1.182, 6.316], [1.432, 1.155, 13.213], [6.833, 5.61, 13.175], [6.769, 0.53, 12.312], [9.419, 7.679, 13.501], [7.615, 5.301, 8.721], [2.109, 6.927, 8.459], [10.08, 1.79, 8.315], [6.363, 6.246, 10.592], [6.416, 6.373, 8.929], [4.412, 10.348, 8.278], [3.906, 3.559, 7.798], [4.159, 0.345, 6.742], [7.43, 8.553, 12.4], [4.893, 8.992, 12.496], [9.396, 4.462, 7.039], [3.735, 3.046, 12.457], [4.655, 1.426, 10.665], [6.806, 7.455, 6.433], [1.114, 6.364, 7.327], [6.284, 1.548, 8.812], [2.072, 2.208, 8.915], [2.573, 7.153, 5.298], [4.028, 4.717, 8.919], [5.128, 5.672, 8.266], [0.147, 3.687, 10.1], [10.165, 7.673, 9.434], [6.64, 1.864, 7.247], [7.368, 5.939, 6.177], [0.463, 5.72, 11.885], [0.061, 1.09, 12.358], [0.34, 2.259, 15.888], [9.095, 8.724, 12.25], [9.496, 8.738, 6.505], [3.752, 9.564, 5.85], [1.523, 3.654, 6.806], [4.828, 2.919, 11.308], [0.554, 2.236, 9.535], [4.409, 4.054, 10.271], [0.493, 5.216, 5.11], [8.562, 4.828, 11.346], [6.892, 3.44, 6.97], [9.587, 2.283, 12.934], [9.544, 8.254, 8.066], [1.056, 6.641, 5.735], [9.944, 6.096, 9.513], [9.483, 8.323, 10.745], [0.42, 1.215, 10.775], [3.296, 7.754, 7.714], [2.926, 1.389, 6.588], [8.011, 1.134, 6.85], [9.704, 10.186, 12.436], [6.998, 5.082, 11.607], [10.473, 7.84, 5.552], [5.292, 7.533, 5.817], [9.605, 1.288, 6.821], [10.063, 10.273, 6.44], [5.302, 0.472, 9.508], [0.107, 3.94, 6.102], [7.954, 8.522, 5.963], [10.096, 2.412, 5.713], [4.317, 8.768, 13.979], [0.979, 4.456, 17.767], [5.891, 2.901, 16.583], [1.804, 4.54, 21.728], [8.524, 1.039, 23.11], [2.589, 2.561, 13.914], [4.523, 8.044, 21.534], [3.277, 1.041, 23.119], [5.938, 2.79, 22.009], [5.243, 6.388, 19.917], [6.053, 4.028, 14.895], [7.018, 2.751, 18.265], [9.775, 4.543, 21.523], [6.478, 4.718, 18.385], [9.774, 1.042, 21.527], [4.573, 2.794, 23.486], [1.823, 6.288, 15.799], [4.523, 1.045, 21.531], [0.691, 6.291, 22.009], [8.544, 9.706, 19.22], [3.992, 10.215, 14.626], [8.772, 2.715, 19.101], [9.772, 8.042, 21.524], [1.804, 8.043, 21.729], [3.19, 9.731, 19.471], [9.822, 2.794, 23.483], [7.382, 9.792, 23.533], [7.381, 6.287, 23.538], [7.57, 9.724, 17.465], [5.938, 9.791, 22.011], [0.658, 7.983, 17.871], [3.467, 2.819, 18.866], [2.131, 2.791, 23.545], [9.792, 8.08, 19.477], [10.046, 0.984, 19.352], [3.512, 8.116, 17.428], [2.132, 9.792, 23.544], [0.495, 9.771, 19.921], [3.276, 8.041, 23.121], [7.053, 1.041, 21.718], [4.523, 4.548, 21.534], [1.803, 1.041, 21.731], [6.25, 8.115, 17.896], [0.69, 2.791, 22.013], [0.574, 2.81, 19.917], [3.766, 6.552, 15.998], [0.426, 6.23, 19.876], [9.822, 9.787, 23.484], [8.527, 8.037, 23.11], [10.018, 4.472, 19.406], [7.38, 2.788, 23.532], [4.558, 0.889, 19.334], [4.651, 8.198, 19.259], [0.69, 9.79, 22.012], [0.167, 6.234, 16.876], [7.054, 4.541, 21.719], [5.748, 2.752, 19.832], [4.348, 5.006, 14.862], [5.671, 9.758, 19.936], [7.05, 8.039, 21.726], [3.276, 4.541, 23.12], [9.822, 6.288, 23.48], [8.526, 4.538, 23.108], [9.337, 0.27, 14.861], [1.286, 1.046, 18.221], [4.573, 6.292, 23.495], [8.047, 3.317, 14.806], [2.13, 6.292, 23.54], [4.642, 4.58, 19.256], [8.329, 6.694, 19.5], [6.733, 10.575, 15.734], [4.575, 9.794, 23.49], [5.936, 6.289, 22.017], [3.144, 2.385, 15.853], [1.341, 4.076, 13.914], [7.416, 7.15, 14.318], [1.086, 6.47, 13.697], [5.511, 7.893, 14.794], [5.533, 2.193, 14.232], [4.933, 1.053, 15.837], [3.109, 7.665, 14.05], [9.33, 0.587, 17.356], [5.982, 9.685, 10.241], [7.676, 1.252, 14.018], [9.102, 5.111, 17.627], [7.449, 6.404, 17.758], [6.928, 5.877, 15.821], [3.892, 5.438, 17.657], [1.111, 10.111, 16.076], [2.11, 9.593, 17.733], [6.412, 0.846, 18.223], [9.982, 3.575, 14.54], [3.932, 10.906, 17.431], [6.292, 3.583, 11.739], [8.662, 7.867, 16.822], [2.021, 2.758, 17.5]]}, "notes_on_the_results": {"known_limit": "Where our DFT code holds a lanthanide's 4f shell in the core, it uses pslibrary's PAW files with an added f projector. That projector was set by agreement with VASP, so a repeat in VASP isn't wholly independent. "}, "run_times": ["melt and quench of 2 cells with the learned potential PET-MAD, 64 runs (167 atoms): 2,134 to 5,450 s each on 4 vCPUs (AMD EPYC, Intel Xeon).", "r²SCAN relaxation in our DFT code, 127 runs (167 atoms): 148 to 1,973 s each on 16 vCPUs (AMD EPYC, Intel Xeon).", "HSE06 single point in our DFT code, 4 runs (167 atoms): 492 to 807 s each on 16 vCPUs (AMD EPYC)."]}